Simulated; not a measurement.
{"formula": "BaV2TeO8", "space_group": "P2_1/c", "property": "point defect", "of": {"defect": "Si on V's site", "site": ["V", "4e", 0.0185, 0.1508, 0.3649]}, "method": {"name": "r²SCAN supercell at one k-point, searched from several starting structures in PBEsol, corrected for its size, and set against HSE06's band edges", "program": "VASP 6.6.1, with our DFT code for the band edges and the permittivity, and pydefect 0.10.1 for the correction", "known_error": "Twenty-four acceptors' levels were 0.26 eV from measured ones on average, and mostly too deep; formation energies were 0.5 eV off for Schottky and Frenkel pairs, nearly all in halides, and a like calculation of neutral oxygen vacancies was 0.8 eV off."}, "notes": ["This Si has no valence electron left to give once the defect's charge is −1, so at +1 and +3 the further holes are on the host's atoms. Only the nearest neighbours are listed, so longer bonds may be left out.", "The remaining notes are on the crystal's structure and ground state.", "In our tests on thirteen oxides of pentavalent V, the gap in r²SCAN was from 13% narrower than the measured one to 30% wider, and more often wider."], "caution": "Some of these results are doubtful; see the notes after them.", "values": {"stable_charges": null, "transition_levels": null}, "structure": {"cell": {"a": 9.675, "b": 5.625, "c": 14.302, "beta": 111.8}, "sites": [["Ba", "4e", 0.2533, 0.1867, 0.161], ["V", "4e", 0.0185, 0.1508, 0.3649], ["V", "4e", 0.494, 0.1595, 0.4124], ["Te", "4e", 0.2161, 0.6666, 0.4079], ["O", "4e", 0.0674, 0.1277, 0.2662], ["O", "4e", 0.0749, 0.6202, 0.937], ["O", "4e", 0.1043, 0.0994, 0.941], ["O", "4e", 0.1638, 0.6712, 0.1733], ["O", "4e", 0.3457, 0.6126, 0.5439], ["O", "4e", 0.3626, 0.1372, 0.8595], ["O", "4e", 0.3737, 0.543, 0.9543], ["O", "4e", 0.487, -0.0103, 0.6807]], "relaxed_in": "r²SCAN", "starting_structure": "a measured one from the Crystallography Open Database"}, "ground_state": {"method": "r²SCAN", "program": "our DFT code", "energy_above_hull_meV_per_atom": 3, "magnetic_order": "none"}, "notes_on_the_results": {"notes": ["Charges from +3 to −1 were calculated, in a supercell of 96 atoms whose images lie 11.2 Å apart. There, at one mean-value k-point, away from Γ, VASP relaxed 17 defect structures with PBEsol, and then, with r²SCAN, the best at each charge that the defect held. A relaxation stops, often at its first step in the second functional, once it is predicted to gain under 4 meV more in the first or 8 meV in the second, and that gain is counted. One that runs out of steps may have up to 50 meV left. The size correction (after Kumagai and Oba) uses a static permittivity of 8 to 21 by axis. Of two sites it is on the one that is lowest at a charge of −1, by 0.12 eV in PBEsol. Its other charges were started only there, and on another site its levels may differ.", "The band edges are HSE06's, by our DFT code, 3.9 eV apart. Aligned by the mean electrostatic potential, HSE06's valence-band top lies 0.50 eV below r²SCAN's, and its conduction-band bottom 0.56 eV above r²SCAN's, whose gap is 2.82 eV with the supercell's settings. These values leave out spin–orbit coupling, which hardly changes the ground state's gap. Unless it is said below, a deep level stays put while those edges move, so its depth changes by that edge's shift.", "The defect's levels aren't settled, since at a charge of +3 the whole cell rearranged. Started from the same rearrangement, the perfect supercell gains nothing that matters in PBEsol, so the rearrangement is the defect's own, and reaches too far for this cell.", "The study goes on without counting those runs of the defect, so none of the numbers below is settled. As the Fermi level rises through the gap, the defect's charge goes from +3 to +1, then −1. (+3/+1) isn't settled: at a charge of +2, its electron might trap itself in so polar a crystal, and no distortion that would trap it was calculated. Whatever that state's energy, the charges +3 and +1 cross 0.94 eV above the valence-band top and 2.94 eV below the conduction-band bottom. The charge of +1 may not be stable at all, since the state at a charge of +2 may lie lower. (+1/−1) lies 1.48 eV above the valence-band top and 2.40 eV below the conduction-band bottom. It takes more than one electron at once, but there the charge 0 lies 0.09 eV higher with its hole self-trapped (and its self-interaction taken out), so near that a negative U isn't shown. A missing state could only deepen the acceptor level.", "At a charge of −1, it has 4 O at 1.59 to 1.73 Å, where V had 4 O at 1.65 to 1.81 Å. At a charge of +1, it has 4 O at 1.57 to 1.70 Å, where V had 4 O at 1.65 to 1.81 Å, and lies 0.6 Å off the site, and one O atom has moved 1.2 Å off its site. At a charge of +3, it has 4 O at 1.57 to 1.69 Å, where V had 4 O at 1.65 to 1.81 Å, and lies 0.5 Å off the site, and 2 O atoms have moved 1.1 to 1.2 Å off their sites.", "Formation energy, not settled: 1.11 eV with the Fermi level in mid-gap (−1.79 eV at the valence-band top and −0.83 eV at the conduction-band bottom), under the conditions of growth that favour the defect most, with chemical potentials, counted from the elements at 0 K, of −6.79 eV for Si and −5.98 eV for V, in equilibrium with solid BaV₂O₆ from the Materials Project, solid Ba₂V₄Te₃O₁₈, solid SiO₂ from the Materials Project and solid Ba₂V₂TeO₁₀ (structure by analogy). Where the energy is below zero, the defect would form until it had moved the Fermi level. These energies put the crystal 3 meV per atom above its competing phases of other formulas, which is within the functional's error, so it is taken as level with them, which narrows the chemical potentials' range or fixes them.", "At a charge of 0 the defect can capture an electron from the conduction-band bottom, which frees 2.49 eV. Its luminescence isn't settled, since its levels aren't, so these numbers are only for information. The atoms then move, by 5.1 amu^½ Å in mass-weighted distance, and give 1.05 eV to phonons, so the emission peaks at 1.44 eV. Of that relaxation, 0.29 eV is the correction for the cell's size, mostly for the ions' polarisation beyond it. The motion and its forces are only those within the cell. By the forces that set off that motion, the phonons' mean energy is 63 meV, and so the Huang–Rhys factor is 17. That makes the band 0.61 eV wide at half its height in the cold, and 0.66 eV at 300 K. The two states' parabolas cross 0.50 eV up, which is the classical barrier to capture without light. Any error in HSE06's gap passes into these energies. This capture is at the level (0/−1), 1.39 eV above the valence-band top and 2.49 eV below the conduction-band bottom. That isn't among the levels above, since the state at a charge of 0 misses being stable by 0.09 eV where it comes nearest. In that state the hole traps itself. 74% of its orbital is on one O, with 18% on another O nearby. The first O's bond to Si, of 1.59 Å, lengthens by 0.05 Å, and its 2 bonds to Ba, of 2.75 to 2.78 Å, lengthen by between 0.18 and 0.34 Å.", "At a charge of +3 at least one starting structure didn't settle, or rearranged the whole cell, and is left out.", "These further numbers aren't settled. Another state at a charge of +3 isn't counted, since the whole cell rearranged. A state at a charge of +2 isn't counted, since this method can't put a further, loosely held hole on the same footing as the trapped first one. If they are counted, then by r²SCAN's own states, at +3, +2, +1, 0 and −1, without the trapped one, (+3/+1) lies 1.02 eV above the valence-band top, and the metastable (+3/+2) lies 1.39 eV above the valence-band top."]}, "run_times": {"this_property": ["Our DFT code, r²SCAN single point (48 atoms, 12 k-points): 24 s on 4 vCPUs (AMD EPYC).", "Our DFT code, HSE06 single point with band energies (48 atoms, 12 k-points, bands at 1 k-point): 4.2 min on 32 vCPUs (AMD EPYC).", "Our DFT code, r²SCAN single point with band energies (48 atoms, 30 k-points, bands at 4 k-points): 15 s on 16 vCPUs (AMD EPYC).", "Our DFT code, r²SCAN DFPT Γ-point phonons, permittivity and Born charges with their ground state (48 atoms, 24 k-points, further k-points of its own for the field's response): 4.9 min on 16 vCPUs (AMD EPYC).", "pydefect, finite-size charge corrections, 25 runs: 2 to 6 s each on 4 vCPUs, summing to 69 s.", "Its runs, timed or not, include those on the perfect crystal, and any on an element, but not those behind its hull of competing phases."]}}